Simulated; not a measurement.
{"title": "First ligand exchange, on hydroxylated rutile SnO₂(110), with 4.7 terminal OH and 4.7 bridging OH per nm²: AlMe₃ monomer binds at O–H and loses Me as CH₄", "sort": "first ligand exchange", "process": "Steps of this sort occur in a precursor's half-cycle of atomic layer deposition. These molecules and this surface are one of many combinations that were calculated for comparison, and need not be a working process.", "equation": "O–H* + AlMe₃ → O–AlMe₂* + CH₄", "notation": "A star marks what is bound to the surface. Me is methyl. AlMe₃ arrives as a monomer. Such compounds can form dimers or chains, and the energies leave out what it takes to part those.", "surface": "hydroxylated rutile SnO₂(110), with 4.7 terminal OH and 4.7 bridging OH per nm²", "molecules": ["AlMe₃, trimethylaluminium (TMA)", "CH₄, methane"], "series": [{"series": "on several surfaces: AlMe₃ monomer binds at X–H and loses Me as CH₄", "what_changes": "the surface", "here": "hydroxylated rutile SnO₂(110), with 4.7 terminal OH and 4.7 bridging OH per nm²"}, {"series": "on hydroxylated rutile SnO₂(110), with 4.7 terminal OH and 4.7 bridging OH per nm²: MMe₃ binds at O–H and loses Me as CH₄", "what_changes": "the central atom M", "here": "Al (monomer)"}], "method": {"slab": "The slab was cut from the bulk crystal, with 4 trilayers, of which the lowest 2 are held. Water was split on it, at places that were sought with the learned potential PET-MAD and ranked in r²SCAN+rVV10. Its back has the same ending, which is held too. The cell has r²SCAN+rVV10's own lattice constants. Binding on this face changes with the number of layers. On the bare slab, split water is bound about 0.1 eV (6%) more weakly than with five or six. For this record DFT relaxed all but the 90 held atoms of the slab's 180 (Sn₄₈H₂₄O₁₀₈), in a periodic cell of 11.71 by 11.71 Å at 70° (1.29 nm²) that is 32.5 Å high.", "dft": "Plane-wave PAW DFT in our DFT code, with a cutoff of 540 eV (around which the plane waves fade out), the Γ point alone, Gaussian smearing of 0.01 eV and a dipole correction. Each gas is one molecule in a box, at the same cutoff. Structures were converged on r²SCAN+rVV10's own forces, to 0.03 eV/Å unless a doubt says otherwise, by our optimiser, in which a learned potential only chooses the next point. Each energy is then a single point with a search for lower electronic states, magnetic ones included. The values in HSE06-D3(BJ), rev-vdW-DF2 and RPBE are such single points on r²SCAN+rVV10's structures, and not those methods' own minima or saddles. RPBE has no dispersion term, so can put a state that dispersion binds, as it does a large adsorbed molecule, far too high.", "search": "Paths were searched with the potential PET-MAD (PET-MAD-S 1.6, learned from r²SCAN without spin), with D3(BJ) added. From 28 choices of reacting atoms it relaxed 224 poses with the bonds half made, tried to climb from 32 of them to saddles, and drove the bonds from 20 other starts, and found 19 paths, repeats included. The choices were of these sorts: at an OH bonded to one Sn, with that group's own hydrogen; at an OH bonded to two Sn, with that group's own hydrogen; at an OH bonded to two Sn, with the proton of a neighbour, an OH bonded to one Sn; at an OH bonded to one Sn, with the proton of a neighbour, an OH bonded to one Sn; at an OH bonded to one Sn, with the proton of a neighbour, an OH bonded to two Sn; at an OH bonded to two Sn, with the proton of a neighbour, an OH bonded to two Sn; at an OH bonded to two Sn, with that group's own hydrogen, from a start that also touches an OH bonded to one Sn; at an OH bonded to one Sn, with that group's own hydrogen, from a start that also touches an OH bonded to two Sn; and 3 more. A second learned potential made 186 further searches for saddles and relaxed 200 poses of the adsorbed gas. The path that is given began as the second potential's proposal. 7 of the lowest paths were then tried in DFT. The record gives one that runs downhill from the gas if there is one, and otherwise the lowest, preferring those without side reactions. Each saddle has a negative curvature in DFT, and was followed down on both sides. A lower path, or another reaction altogether, may exist. Any barrier between the gas and the path's start wasn't searched for in DFT.", "zero_point_terms": "They are harmonic, from the vibrations of 20 atoms at and around the reacting bonds, with all the others held. Each is for r²SCAN+rVV10's own states, and needn't suit a method whose value is between others.", "warnings": "The optimiser's points go through the program's interface for dynamics, which can warn of a trajectory's energy whenever the search jumps to an unrelated structure. A real change of electronic state at a given structure shows against its single point, and is then listed as a doubt."}, "known_errors": ["This sort of step missed our check against measurements. Against 4 measured apparent activation energies, of silanes with silica's OH and of water with Al–CH₃, with zero-point terms added, r²SCAN+rVV10 was off by 0.27 eV on average (31% of their mean size), and too low in 2. On the same structures the error was 0.26 eV (30%) in HSE06-D3(BJ), 0.28 eV (33%) in rev-vdW-DF2, 0.48 eV (56%) in RPBE. Of 5 differences over 0.3 eV between those cases, r²SCAN+rVV10 had the right sign in 3, and was off by 0.45 eV (55%) on average. One reference was measured in supercritical CO₂, and one is our slope through two measured rates. No barrier of a metal precursor, or on a nitride, was checked. As a rough test of energies, one molecule's ligand exchanges in r²SCAN+rVV10 released this share of a whole cycle's measured heat, which includes the film's condensation: 72% for Al₂O₃.", "In 97 random steps of this kind, searched with one potential, a second search with twice the tries found a path more than 0.1 eV lower, or one with no barrier, in 16, where barriers averaged 0.9 eV. Three slower ones hadn't ended, and neither search can find a mechanism that wasn't among its routes.", "On our structures, mostly of non-metals, VASP's single points repeated 133 of r²SCAN+rVV10's barriers to 0.008 eV on average (1% of their mean size), and 159 reaction energies to 0.012 eV (1%). A finer k-mesh moved such values by under 0.01 eV on average (under 1%), and by 0.17 eV at most.", "Energies are electronic ones, extrapolated to no smearing, with no zero-point, thermal or entropy terms and no spin–orbit coupling. They hold for this slab and coverage, and the slab's size wasn't varied for this case."], "doubts": ["Some of these results are doubtful; see the notes after them."], "reacting_bonds": {"site_and_mechanism": "at an OH bonded to two Sn, with the proton of a neighbour, an OH bonded to one Sn", "bonds_to_form": ["H175–C182", "Al181–O161"], "bonds_to_break": ["O174–H175", "Al181–C182"]}, "outcome": "One saddle was found on the path. The path's largest rise is from the path's end to the products apart.", "values": [{"quantity": "barrier", "definition": "The energy of the saddle less that of the path's start.", "eV": {"r²SCAN+rVV10": 0.1, "HSE06-D3(BJ)": 0.15, "rev-vdW-DF2": 0.1, "RPBE": 0.12}, "agreement": "The slab's 3 methods with dispersion span 0.05 eV.", "zero_point_term_to_add_eV": {"r²SCAN+rVV10": -0.1}}, {"quantity": "saddle's energy from the gas", "definition": "The energy of the saddle less that of the reactants apart. It's negative where the saddle lies below the gas's level.", "eV": {"r²SCAN+rVV10": -1.25, "HSE06-D3(BJ)": -1.26, "rev-vdW-DF2": -0.97, "RPBE": 0.15}, "agreement": "The slab's 3 methods with dispersion agree on the sign, and span 0.29 eV, or 23% of r²SCAN+rVV10's value. RPBE, without dispersion, has the opposite sign to r²SCAN+rVV10.", "zero_point_term_to_add_eV": {"r²SCAN+rVV10": 0.01}}, {"quantity": "reverse barrier", "definition": "The energy of the saddle less that of the path's end.", "eV": {"r²SCAN+rVV10": 1.95, "HSE06-D3(BJ)": 1.94, "rev-vdW-DF2": 1.91, "RPBE": 2.07}, "agreement": "The slab's 3 methods with dispersion span 0.04 eV, or 2% of r²SCAN+rVV10's value.", "zero_point_term_to_add_eV": {"r²SCAN+rVV10": -0.1}}, {"quantity": "largest rise", "definition": "Each method's own largest rise from one state to a later one, between the reactants and the products, among the states that it calculated. In r²SCAN+rVV10 it's from the path's end to the products apart.", "eV": {"r²SCAN+rVV10": 0.2, "HSE06-D3(BJ)": 0.22, "rev-vdW-DF2": 0.18, "RPBE": 0.15}, "agreement": "The slab's 3 methods with dispersion span 0.04 eV, or 20% of r²SCAN+rVV10's value.", "zero_point_term_to_add_eV": {"r²SCAN+rVV10": -0.03}}, {"quantity": "adsorption energy", "definition": "The energy of the path's start less that of the reactants apart. It's negative where the gas binds. The value includes a change of the surface's own, in which O161–H167 parted. Only places near the reacting sites were searched.", "eV": {"r²SCAN+rVV10": -1.35, "HSE06-D3(BJ)": -1.41, "rev-vdW-DF2": -1.07, "RPBE": 0.03}, "agreement": "The slab's 3 methods with dispersion agree on the sign, and span 0.34 eV, or 25% of r²SCAN+rVV10's value.", "zero_point_term_to_add_eV": {"r²SCAN+rVV10": 0.1}}, {"quantity": "reaction energy", "definition": "The energy of the products apart less that of the reactants apart. It's negative where the step releases energy. The surface after was relaxed from this path's end, and may not be in its lowest form.", "eV": {"r²SCAN+rVV10": -3.0, "HSE06-D3(BJ)": -2.98, "rev-vdW-DF2": -2.7, "RPBE": -2.03}, "agreement": "The slab's 3 methods with dispersion agree on the sign, and span 0.30 eV, or 10% of r²SCAN+rVV10's value. RPBE, without dispersion, has the same sign as r²SCAN+rVV10.", "zero_point_term_to_add_eV": {"r²SCAN+rVV10": 0.07}}, {"quantity": "reaction energy before anything leaves", "definition": "The energy of the path's end less that of the reactants apart.", "eV": {"r²SCAN+rVV10": -3.2, "HSE06-D3(BJ)": -3.2, "rev-vdW-DF2": -2.88, "RPBE": -1.92}, "agreement": "The slab's 3 methods with dispersion agree on the sign, and span 0.32 eV, or 10% of r²SCAN+rVV10's value. RPBE, without dispersion, has the same sign as r²SCAN+rVV10.", "zero_point_term_to_add_eV": {"r²SCAN+rVV10": 0.1}}, {"quantity": "desorption energy of what leaves", "definition": "The energy of the products apart less that of the path's end. It includes the surface's relaxation afterwards, and no barrier to it was searched for.", "eV": {"r²SCAN+rVV10": 0.2, "HSE06-D3(BJ)": 0.22, "rev-vdW-DF2": 0.18, "RPBE": -0.1}, "agreement": "The slab's 3 methods with dispersion agree on the sign, and span 0.04 eV, or 20% of r²SCAN+rVV10's value. RPBE, without dispersion, has the opposite sign to r²SCAN+rVV10.", "zero_point_term_to_add_eV": {"r²SCAN+rVV10": -0.03}}], "rate_constants": {"about": "log₁₀ of rates in s⁻¹ over one saddle at one site, by harmonic transition-state theory. Each takes its method's energies, and r²SCAN+rVV10's quantum vibrations of the atoms that the zero-point terms cover, with those under 50 cm⁻¹ raised to that. The spread is that of the methods with dispersion. It isn't the whole error, since tunnelling, other paths, anharmonic motion and the other atoms' entropy are left out. None is given where a barrier is too low for the theory, or from a molecule that the method binds by under 3kT. They haven't been checked against measurements, and aren't rates of growth or etching.", "tables": [{"of": "From the path's start over the saddle. The molecule can desorb instead, so this doesn't rank gases by how readily they react.", "rates": [{"celsius": 100, "log10_per_second": {"r²SCAN+rVV10": null, "HSE06-D3(BJ)": 11.9, "rev-vdW-DF2": null, "RPBE": null}}]}, {"of": "Backwards from the path's end over the saddle. The molecule can desorb instead, so this doesn't rank gases by how readily they react.", "rates": [{"celsius": 100, "log10_per_second": {"r²SCAN+rVV10": -14.1, "HSE06-D3(BJ)": -14.0, "rev-vdW-DF2": -13.5, "RPBE": null}, "spread_in_decades": 0.6}, {"celsius": 200, "log10_per_second": {"r²SCAN+rVV10": -8.9, "HSE06-D3(BJ)": -8.8, "rev-vdW-DF2": -8.5, "RPBE": null}, "spread_in_decades": 0.4}, {"celsius": 300, "log10_per_second": {"r²SCAN+rVV10": -5.5, "HSE06-D3(BJ)": -5.5, "rev-vdW-DF2": null, "RPBE": null}}, {"celsius": 400, "log10_per_second": {"r²SCAN+rVV10": null, "HSE06-D3(BJ)": -3.1, "rev-vdW-DF2": null, "RPBE": null}}]}]}, "notes": ["A separate search over sites and conformers found no product of this equation alone that lies more than 0.05 eV below this path's."], "states": {"about": "All of these are r²SCAN+rVV10's, unless a key names another method. An atom's number is its place in the cell, and a bonded neighbour is any atom within about 1.3 times the sum of the covalent radii, which at a saddle can be a mere contact. Energies count from the surface before the step, with any arriving gas far away. An imaginary wavenumber is from DFT's curvature along a direction that the optimiser's model gave, so its size is a lower limit. Stiff vibrations are the harmonic ones above 1300 cm⁻¹, of the atoms around the reacting bonds alone. A slab's gap and edges are those of the whole thin slab at its k-points, surface states and underside included, so they aren't the material's own. Where a molecule has no bound empty level, its LUMO is a state of its box. The dipole is the whole cell's, and is positive where its positive end is on top.", "in_order": [{"state": "the surface before the step", "is": "a minimum", "lengths_Å": {"O174–H175": 0.97}, "stiff_vibrations_per_cm": [3002, 3735], "bonded_neighbours_Å": {"O161": "H167 1.00, Sn150 2.10, Sn147 2.11", "O174": "H175 0.97, Sn144 2.02", "H175": "O174 0.97"}, "bader_charges_e": {"O161": -1.27, "O174": -1.24, "H175": 0.59}, "gap_eV": {"r²SCAN+rVV10": 2.29, "HSE06-D3(BJ)": 3.39}, "band_edges_from_the_vacuum_eV": {"r²SCAN+rVV10": {"highest_filled": -7.49, "lowest_empty": -5.2}, "HSE06-D3(BJ)": {"highest_filled": -8.39, "lowest_empty": -5.0}}, "dipole_e_Å": -0.01}, {"state": "the arriving gas", "is": "a molecule of AlC₃H₉", "lengths_Å": {"Al181–C182": 1.95}, "bonded_neighbours_Å": {"Al181": "C182 1.95, C186 1.95, C190 1.95", "C182": "H185 1.09, H184 1.09, H183 1.10, Al181 1.95"}, "bader_charges_e": {"Al181": 2.35, "C182": -0.75}, "homo_lumo_gap_eV": {"r²SCAN+rVV10": 5.74, "HSE06-D3(BJ)": 6.39}}, {"state": "the path's start", "is": "a minimum", "energy_eV": -1.35, "lengths_Å": {"H175–C182": 1.94, "Al181–O161": 1.88, "O174–H175": 1.0, "Al181–C182": 2.04}, "bonded_neighbours_Å": {"O161": "Al181 1.88, Sn147 2.05, Sn150 2.06", "O174": "H167 1.00, H175 1.00, Sn144 2.14", "H175": "O174 1.00", "Al181": "O161 1.88, C186 1.97, C190 1.98, C182 2.04", "C182": "H183 1.09, H185 1.10, H184 1.10, Al181 2.04"}, "bader_charges_e": {"O161": -1.43, "O174": -1.26, "H175": 0.62, "Al181": 2.43, "C182": -0.71, "sum over the atoms from the gas": 0.09}, "gap_eV": {"r²SCAN+rVV10": 0.56, "HSE06-D3(BJ)": 1.34}, "dipole_e_Å": -0.23, "other_bonds_since_the_reactants": "H167–O174 formed, and O161–H167 parted"}, {"state": "the saddle", "is": "a saddle", "energy_eV": -1.25, "lengths_Å": {"H175–C182": 1.5, "Al181–O161": 1.84, "O174–H175": 1.17, "Al181–C182": 2.12}, "angles_deg": {"O174–H175–C182": 162, "Al181–C182–H175": 77, "C182–Al181–O161": 112}, "imaginary_wavenumber_per_cm": 756, "bonded_neighbours_Å": {"O161": "Al181 1.84, Sn147 2.06, Sn150 2.07", "O174": "H167 0.98, H175 1.17, Sn144 2.09", "H175": "O174 1.17", "Al181": "O161 1.84, C186 1.96, C190 1.97, C182 2.12", "C182": "H183 1.09, H185 1.09, H184 1.10, Al181 2.12"}, "bader_charges_e": {"O161": -1.44, "O174": -1.24, "H175": 0.52, "Al181": 2.43, "C182": -0.67}, "gap_eV": {"r²SCAN+rVV10": 0.94, "HSE06-D3(BJ)": 1.73}, "dipole_e_Å": -0.05, "other_bonds_since_the_reactants": "H167–O174 formed, and O161–H167 parted"}, {"state": "the path's end", "is": "a minimum", "energy_eV": -3.2, "lengths_Å": {"H175–C182": 1.09, "Al181–O161": 1.84, "O174–H175": 2.81, "Al181–C182": 4.53}, "bonded_neighbours_Å": {"O161": "Al181 1.84, Sn147 2.06, Sn150 2.07", "O174": "H167 0.98, Al181 1.89, Sn144 2.11", "H175": "C182 1.09", "Al181": "O161 1.84, O174 1.89, C190 1.96, C186 1.97", "C182": "H185 1.09, H183 1.09, H175 1.09, H184 1.09"}, "bader_charges_e": {"O161": -1.44, "O174": -1.38, "H175": 0.01, "Al181": 2.46, "C182": -0.02}, "gap_eV": {"r²SCAN+rVV10": 1.04, "HSE06-D3(BJ)": 1.82}, "dipole_e_Å": -0.12, "other_bonds_since_the_reactants": "H167–O174 and O174–Al181 formed, and O161–H167 parted"}, {"state": "the surface after the step", "is": "a minimum", "lengths_Å": {"Al181–O161": 1.84}, "bonded_neighbours_Å": {"O161": "Al181 1.84, Sn147 2.06, Sn150 2.07", "O174": "H167 0.98, Al181 1.89, Sn144 2.12", "Al181": "O161 1.84, O174 1.89, C190 1.96, C186 1.96"}, "bader_charges_e": {"O161": -1.44, "O174": -1.38, "Al181": 2.46}, "gap_eV": {"r²SCAN+rVV10": 1.05, "HSE06-D3(BJ)": 1.84}, "band_edges_from_the_vacuum_eV": {"r²SCAN+rVV10": {"highest_filled": -6.43, "lowest_empty": -5.37}, "HSE06-D3(BJ)": {"highest_filled": -7.02, "lowest_empty": -5.18}}, "dipole_e_Å": -0.13, "other_bonds_since_the_reactants": "H167–O174 and O174–Al181 formed, and O161–H167 parted"}, {"state": "the leaving gas", "is": "a molecule of CH₄", "lengths_Å": {"H175–C182": 1.09}, "bonded_neighbours_Å": {"H175": "C182 1.09", "C182": "H185 1.09, H184 1.09, H175 1.09, H183 1.09"}, "bader_charges_e": {"H175": -0.01, "C182": 0.02}, "homo_lumo_gap_eV": {"r²SCAN+rVV10": 9.74, "HSE06-D3(BJ)": 10.18}}]}, "structures": {"about": "Positions in Å of the reacting groups and the atoms that hold them, with the vacuum along +z. The slab is periodic in its plane, so two bonded atoms may be printed a cell apart. The minima and saddles are r²SCAN+rVV10's.", "the path's start": "Sn144 5.92 8.29 18.47; Sn147 2.69 10.14 18.50; Sn150 5.27 11.94 18.49; O161 4.04 10.96 19.81; H167 6.86 9.22 20.74; O174 6.10 8.59 20.58; H175 5.31 8.92 21.12; Al181 3.84 10.96 21.68; C182 3.92 9.07 22.46; H183 2.97 8.56 22.26; H184 3.82 9.46 23.49; H185 4.68 8.30 22.58; C186 5.29 12.07 22.43; H187 6.30 11.66 22.32; H188 5.11 12.14 23.51; H189 5.32 13.09 22.05; C190 1.98 11.49 22.10; H191 1.25 10.82 21.62; H192 1.81 11.41 23.18; H193 1.76 12.52 21.81", "the saddle": "Sn144 5.91 8.30 18.51; Sn147 2.69 10.14 18.48; Sn150 5.28 11.94 18.47; O161 4.04 10.96 19.80; H167 6.73 9.17 20.78; O174 5.94 8.62 20.57; H175 5.07 8.95 21.28; Al181 3.95 10.94 21.63; C182 4.08 8.97 22.40; H183 3.07 8.59 22.24; H184 4.07 9.52 23.35; H185 4.70 8.10 22.66; C186 5.42 11.95 22.44; H187 6.42 11.52 22.30; H188 5.25 11.98 23.52; H189 5.47 12.99 22.11; C190 2.11 11.38 22.16; H191 1.36 10.74 21.70; H192 1.98 11.29 23.25; H193 1.87 12.42 21.90", "the path's end": "Sn144 5.90 8.32 18.52; Sn147 2.69 10.14 18.47; Sn150 5.28 11.95 18.46; O161 4.08 10.92 19.79; H167 6.72 9.08 20.81; O174 5.81 8.81 20.57; H175 5.82 6.22 21.66; Al181 4.66 10.11 21.33; C182 5.31 5.78 22.52; H183 4.62 5.01 22.19; H184 4.77 6.56 23.06; H185 6.05 5.34 23.18; C186 5.73 11.36 22.40; H187 6.82 11.29 22.31; H188 5.49 11.18 23.45; H189 5.47 12.40 22.20; C190 3.19 9.35 22.38; H191 2.73 8.39 22.12; H192 3.58 9.23 23.39; H193 2.38 10.08 22.44"}, "notes_on_the_results": {"doubts": ["By the path's start, O161–H167 parted too. The equation doesn't show that, and the energies include it."]}, "run_times": ["search for the step's paths with the learned potential PET-MAD and D3(BJ) (193 atoms): 13,747 s on 16 vCPUs (AMD EPYC).", "first guesses at the step's saddles with the learned potential PET-MAD and D3(BJ) (193 atoms): 641 s on 16 vCPUs (AMD EPYC).", "searches for saddles and their ends with a learned potential, and not DFT, 3 runs (193 atoms): 43 to 242 s each on one shared H100.", "turning groups about their bonds, with no energies: 4 s on 4 vCPUs (AMD EPYC).", "relaxations with a learned potential, and not DFT, 2 runs (188 to 193 atoms): 45 to 52 s each on one shared H100.", "checks of the proposed structures with the learned potential PET-MAD and D3(BJ), 2 runs (193 atoms): 83 to 730 s each on 8 vCPUs (AMD EPYC).", "r²SCAN+rVV10 relaxation in our DFT code, with the learned potential PET-MAD choosing the steps, 11 runs (180 to 193 atoms): 51 to 253 s each on 16 vCPUs (AMD EPYC, Intel Xeon).", "r²SCAN+rVV10 single point in our DFT code, with a search for lower electronic states, 14 runs (180 to 193 atoms): 71 to 376 s each on 16 vCPUs (AMD EPYC, AMD EPYC 9755, Intel Xeon, Intel Xeon 6975P-C).", "r²SCAN+rVV10 relaxation of a molecule in our DFT code, with the learned potential PET-MAD choosing the steps, 3 runs (5 to 13 atoms): 20 to 27 s each on 8 vCPUs (AMD EPYC, Intel Xeon).", "r²SCAN+rVV10 single point of a molecule in our DFT code, with a search for lower electronic states, 3 runs (5 to 13 atoms): 20 to 34 s each on 8 vCPUs (AMD EPYC, AMD EPYC 9755).", "r²SCAN+rVV10 search for saddles and their ends in our DFT code, with the learned potential PET-MAD choosing the steps (193 atoms): 5,232 s on 16 vCPUs (Intel Xeon).", "search for the lowest product with the learned potential PET-MAD and D3(BJ) (193 atoms): 657 s on 16 vCPUs (Intel Xeon).", "rev-vdW-DF2 single point of a molecule in our DFT code, with a search for lower electronic states, 2 runs (5 to 13 atoms): 13 to 18 s each on 8 vCPUs (AMD EPYC, AMD EPYC 9755).", "RPBE single point of a molecule in our DFT code, with a search for lower electronic states, 2 runs (5 to 13 atoms): 7 to 9 s each on 8 vCPUs (AMD EPYC, AMD EPYC 9755).", "HSE06-D3(BJ) single point of a molecule in our DFT code, with a search for lower electronic states, 2 runs (5 to 13 atoms): 14 to 23 s each on 8 vCPUs (AMD EPYC, AMD EPYC 9755).", "rev-vdW-DF2 single point in our DFT code, with a search for lower electronic states (180 atoms): 87 s on 16 vCPUs (AMD EPYC).", "RPBE single point in our DFT code, with a search for lower electronic states (180 atoms): 76 s on 16 vCPUs (AMD EPYC).", "HSE06-D3(BJ) single point in our DFT code, with a search for lower electronic states (180 atoms): 20 s on one H200.", "rev-vdW-DF2 single points on 4 structures in our DFT code, with a search for lower electronic states (193 atoms): 510 s on 16 vCPUs (AMD EPYC 9755).", "RPBE single points on 4 structures in our DFT code, with a search for lower electronic states (193 atoms): 406 s on 16 vCPUs (Intel Xeon 6975P-C).", "HSE06-D3(BJ) single points on 4 structures in our DFT code, with a search for lower electronic states (193 atoms): 78 s on one H100.", "r²SCAN+rVV10 force constants by finite differences in our DFT code, 5 runs (180 to 193 atoms): 633 to 3,171 s each on 16 vCPUs (AMD EPYC, AMD EPYC 9755, Intel Xeon).", "r²SCAN+rVV10 force constants by finite differences in our DFT code, 2 runs (5 to 13 atoms): 79 to 294 s each on 8 vCPUs (AMD EPYC, AMD EPYC 9755)."]}